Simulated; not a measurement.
{"series": "A molecule breaks one of a surface atom's bonds (the etchant: HF; the proton's relay: HF; the surface: amorphous SiO₂ with 4.1 OH per nm²; the site: 3; the atom's end groups at first: F; the kind of bond: one to the solid; the earlier steps' gas: HF)", "what_changes": "the number of earlier steps on that atom", "about": "These values are gathered from the members' own records, and the series may have further members that aren't given here. A pair of members is compared in the methods that have both. The methods disagree on it if two put it in opposite orders, each by more than any stated margin, and it's otherwise too close to tell if one is within that margin. Signs are counted likewise. A percentage is null where the mean size is within the margin. Agreement between methods doesn't show that they're right.", "quantities": [{"quantity": "the barrier from the lowest earlier minimum on the surface to the saddle, in eV", "methods_and_checks": ["Plane-wave PAW DFT on slabs in the DFT code, with no zero-point terms. A learned potential proposed the structures, r²SCAN+rVV10 converged them, and any other method is a single point on those. Where 17 saddles from the same search were set against experiments, mostly for small molecules on silicon and metals, r²SCAN+rVV10's energy from the gas was off by 0.38 eV on average (70% of their mean size), and too low in 16. Against seven measured activation energies of eliminations from silanes, halodisilanes and germanes in the gas, r²SCAN+rVV10 with zero-point terms was off by 0.18 eV on average (8%), and missed our mark on the changes between like reactions (0.28 eV off, or about 100% of their mean size). On those molecules ωB97M-V (7%) and CCSD(T) (5%) met our marks. The highest step of one atom's removal didn't predict the measured activation energies of eight whole etches of Si and SiO₂, and missed our mark. Three of those, all by halogens or their atoms, had a stage for which no path to a stable product was found, and the other five were off by 0.8 eV on average (about 80%). RPBE has no dispersion term, so can put a state that dispersion binds, as it does a large adsorbed molecule, far too high. The methods' agreement is therefore also counted without it. A value “on a cluster” is a hybrid's on the slab, corrected to the named method on a cluster that is cut from it, and so isn't independent of that hybrid's."], "members": [{"member": "0, (*O)₃SiF, bond to *O (a back bond)", "note": "Its own record lists a doubt.", "r²SCAN+rVV10": 1.06, "CCSD(T) on a cluster": 1.29, "HSE06-D3(BJ)": 1.21, "rev-vdW-DF2": 1.09, "RPBE": 1.22, "ωB97M-V": 1.16}, {"member": "1, (*O)₂SiF₂, bond to *O (a back bond)", "note": "Its own record lists a doubt.", "r²SCAN+rVV10": 1.27, "CCSD(T) on a cluster": 1.51, "HSE06-D3(BJ)": 1.44, "rev-vdW-DF2": 1.32, "RPBE": 1.47, "ωB97M-V": 1.38}, {"member": "2, (*O)SiF₃, bond to *O (a back bond)", "note": "Its own record lists a doubt. The path's start lies 0.71 eV above the adsorbed complex. No path up to it was converged, so a higher saddle may lie there.", "r²SCAN+rVV10": 1.12, "CCSD(T) on a cluster": 1.37, "HSE06-D3(BJ)": 1.28, "rev-vdW-DF2": 1.19, "RPBE": 1.41, "ωB97M-V": 1.24}], "agreement": {"margin": 0.03, "all methods but CCSD(T) on a cluster and RPBE": {"on_each_member's_sign": {"agree": 3, "disagree": 0}, "on_each_pair's_order": {"agree": 3, "disagree": 0}}, "all methods": {"on_each_member's_sign": {"agree": 3, "disagree": 0}, "on_each_pair's_order": {"agree": 3, "disagree": 0}}, "HSE06-D3(BJ) against r²SCAN+rVV10": {"on_each_member's_sign": {"agree": 3, "disagree": 0}, "on_each_pair's_order": {"agree": 3, "disagree": 0}, "mean_difference": 0.16, "mean_absolute_difference_as_percent_of_the_mean_size": 13.9, "mean_absolute_difference_in_changes_between_members_as_percent_of_their_mean_size": 9.5}, "rev-vdW-DF2 against r²SCAN+rVV10": {"on_each_member's_sign": {"agree": 3, "disagree": 0}, "on_each_pair's_order": {"agree": 3, "disagree": 0}, "mean_difference": 0.05, "mean_absolute_difference_as_percent_of_the_mean_size": 4.3, "mean_absolute_difference_in_changes_between_members_as_percent_of_their_mean_size": 19.0}, "ωB97M-V against r²SCAN+rVV10": {"on_each_member's_sign": {"agree": 3, "disagree": 0}, "on_each_pair's_order": {"agree": 3, "disagree": 0}, "mean_difference": 0.11, "mean_absolute_difference_as_percent_of_the_mean_size": 9.6, "mean_absolute_difference_in_changes_between_members_as_percent_of_their_mean_size": 9.5}, "CCSD(T) on a cluster against r²SCAN+rVV10": {"on_each_member's_sign": {"agree": 3, "disagree": 0}, "on_each_pair's_order": {"agree": 3, "disagree": 0}, "mean_difference": 0.24, "mean_absolute_difference_as_percent_of_the_mean_size": 20.9, "mean_absolute_difference_in_changes_between_members_as_percent_of_their_mean_size": 9.5}, "RPBE against r²SCAN+rVV10": {"on_each_member's_sign": {"agree": 3, "disagree": 0}, "on_each_pair's_order": {"agree": 3, "disagree": 0}, "mean_difference": 0.217, "mean_absolute_difference_as_percent_of_the_mean_size": 18.8, "mean_absolute_difference_in_changes_between_members_as_percent_of_their_mean_size": 61.9}}}, {"quantity": "the largest rise on the whole way from the reactants to the products, any desorption included, in eV", "methods_and_checks": ["Plane-wave PAW DFT on slabs in the DFT code, with no zero-point terms. A learned potential proposed the structures, r²SCAN+rVV10 converged them, and any other method is a single point on those. Where 17 saddles from the same search were set against experiments, mostly for small molecules on silicon and metals, r²SCAN+rVV10's energy from the gas was off by 0.38 eV on average (70% of their mean size), and too low in 16. Against seven measured activation energies of eliminations from silanes, halodisilanes and germanes in the gas, r²SCAN+rVV10 with zero-point terms was off by 0.18 eV on average (8%), and missed our mark on the changes between like reactions (0.28 eV off, or about 100% of their mean size). On those molecules ωB97M-V (7%) and CCSD(T) (5%) met our marks. The highest step of one atom's removal didn't predict the measured activation energies of eight whole etches of Si and SiO₂, and missed our mark. Three of those, all by halogens or their atoms, had a stage for which no path to a stable product was found, and the other five were off by 0.8 eV on average (about 80%). RPBE has no dispersion term, so can put a state that dispersion binds, as it does a large adsorbed molecule, far too high. The methods' agreement is therefore also counted without it. A value “on a cluster” is a hybrid's on the slab, corrected to the named method on a cluster that is cut from it, and so isn't independent of that hybrid's."], "members": [{"member": "0, (*O)₃SiF, bond to *O (a back bond)", "note": "Its own record lists a doubt.", "r²SCAN+rVV10": 1.06, "CCSD(T) on a cluster": 1.29, "HSE06-D3(BJ)": 1.21, "rev-vdW-DF2": 1.09, "RPBE": 1.22, "ωB97M-V": 1.16}, {"member": "1, (*O)₂SiF₂, bond to *O (a back bond)", "note": "Its own record lists a doubt.", "r²SCAN+rVV10": 1.27, "CCSD(T) on a cluster": 1.51, "HSE06-D3(BJ)": 1.44, "rev-vdW-DF2": 1.32, "RPBE": 1.47, "ωB97M-V": 1.38}, {"member": "2, (*O)SiF₃, bond to *O (a back bond)", "note": "Its own record lists a doubt. It includes the relay's own desorption.", "r²SCAN+rVV10": 1.36, "CCSD(T) on a cluster": 1.37, "HSE06-D3(BJ)": 1.3, "rev-vdW-DF2": 1.23, "RPBE": 1.41, "ωB97M-V": 1.24}], "agreement": {"margin": 0.03, "all methods but CCSD(T) on a cluster and RPBE": {"on_each_member's_sign": {"agree": 3, "disagree": 0}, "on_each_pair's_order": {"agree": 2, "disagree": 1}}, "all methods": {"on_each_member's_sign": {"agree": 3, "disagree": 0}, "on_each_pair's_order": {"agree": 2, "disagree": 1}}, "HSE06-D3(BJ) against r²SCAN+rVV10": {"on_each_member's_sign": {"agree": 3, "disagree": 0}, "on_each_pair's_order": {"agree": 2, "disagree": 1}, "mean_difference": 0.0867, "mean_absolute_difference_as_percent_of_the_mean_size": 10.3, "mean_absolute_difference_in_changes_between_members_as_percent_of_their_mean_size": 76.7}, "rev-vdW-DF2 against r²SCAN+rVV10": {"on_each_member's_sign": {"agree": 3, "disagree": 0}, "on_each_pair's_order": {"agree": 2, "disagree": 1}, "mean_difference": -0.0167, "mean_absolute_difference_as_percent_of_the_mean_size": 5.7, "mean_absolute_difference_in_changes_between_members_as_percent_of_their_mean_size": 60.0}, "ωB97M-V against r²SCAN+rVV10": {"on_each_member's_sign": {"agree": 3, "disagree": 0}, "on_each_pair's_order": {"agree": 2, "disagree": 1}, "mean_difference": 0.03, "mean_absolute_difference_as_percent_of_the_mean_size": 8.9, "mean_absolute_difference_in_changes_between_members_as_percent_of_their_mean_size": 76.7}, "CCSD(T) on a cluster against r²SCAN+rVV10": {"on_each_member's_sign": {"agree": 3, "disagree": 0}, "on_each_pair's_order": {"agree": 2, "disagree": 1}, "mean_difference": 0.16, "mean_absolute_difference_as_percent_of_the_mean_size": 13.0, "mean_absolute_difference_in_changes_between_members_as_percent_of_their_mean_size": 76.7}, "RPBE against r²SCAN+rVV10": {"on_each_member's_sign": {"agree": 3, "disagree": 0}, "on_each_pair's_order": {"agree": 2, "disagree": 1}, "mean_difference": 0.137, "mean_absolute_difference_as_percent_of_the_mean_size": 11.1, "mean_absolute_difference_in_changes_between_members_as_percent_of_their_mean_size": 50.0}}}, {"quantity": "the saddle's energy from the gas, in eV", "methods_and_checks": ["Plane-wave PAW DFT on slabs in the DFT code, with no zero-point terms. A learned potential proposed the structures, r²SCAN+rVV10 converged them, and any other method is a single point on those. Where 17 saddles from the same search were set against experiments, mostly for small molecules on silicon and metals, r²SCAN+rVV10's energy from the gas was off by 0.38 eV on average (70% of their mean size), and too low in 16. Against seven measured activation energies of eliminations from silanes, halodisilanes and germanes in the gas, r²SCAN+rVV10 with zero-point terms was off by 0.18 eV on average (8%), and missed our mark on the changes between like reactions (0.28 eV off, or about 100% of their mean size). On those molecules ωB97M-V (7%) and CCSD(T) (5%) met our marks. The highest step of one atom's removal didn't predict the measured activation energies of eight whole etches of Si and SiO₂, and missed our mark. Three of those, all by halogens or their atoms, had a stage for which no path to a stable product was found, and the other five were off by 0.8 eV on average (about 80%). RPBE has no dispersion term, so can put a state that dispersion binds, as it does a large adsorbed molecule, far too high. The methods' agreement is therefore also counted without it. A value “on a cluster” is a hybrid's on the slab, corrected to the named method on a cluster that is cut from it, and so isn't independent of that hybrid's."], "members": [{"member": "0, (*O)₃SiF, bond to *O (a back bond)", "note": "Its own record lists a doubt.", "r²SCAN+rVV10": -0.16, "CCSD(T) on a cluster": 0.24, "HSE06-D3(BJ)": 0.06, "rev-vdW-DF2": -0.08, "RPBE": 0.45, "ωB97M-V": 0.09}, {"member": "1, (*O)₂SiF₂, bond to *O (a back bond)", "note": "Its own record lists a doubt.", "r²SCAN+rVV10": -0.01, "CCSD(T) on a cluster": 0.44, "HSE06-D3(BJ)": 0.27, "rev-vdW-DF2": 0.13, "RPBE": 0.81, "ωB97M-V": 0.27}, {"member": "2, (*O)SiF₃, bond to *O (a back bond)", "note": "Its own record lists a doubt.", "r²SCAN+rVV10": -0.27, "CCSD(T) on a cluster": 0.19, "HSE06-D3(BJ)": 0.0, "rev-vdW-DF2": -0.11, "RPBE": 0.63, "ωB97M-V": 0.02}], "agreement": {"margin": 0.03, "all methods but CCSD(T) on a cluster and RPBE": {"on_each_member's_sign": {"agree": 0, "disagree": 1, "too_close_to_tell": 2}, "on_each_pair's_order": {"agree": 2, "disagree": 0, "too_close_to_tell": 1}}, "all methods": {"on_each_member's_sign": {"agree": 0, "disagree": 2, "too_close_to_tell": 1}, "on_each_pair's_order": {"agree": 2, "disagree": 1}}, "HSE06-D3(BJ) against r²SCAN+rVV10": {"on_each_member's_sign": {"agree": 0, "disagree": 1, "too_close_to_tell": 2}, "on_each_pair's_order": {"agree": 3, "disagree": 0}, "mean_difference": 0.257, "mean_absolute_difference_as_percent_of_the_mean_size": 175.0, "mean_absolute_difference_in_changes_between_members_as_percent_of_their_mean_size": 23.1}, "rev-vdW-DF2 against r²SCAN+rVV10": {"on_each_member's_sign": {"agree": 2, "disagree": 0, "too_close_to_tell": 1}, "on_each_pair's_order": {"agree": 2, "disagree": 0, "too_close_to_tell": 1}, "mean_difference": 0.127, "mean_absolute_difference_as_percent_of_the_mean_size": 86.4, "mean_absolute_difference_in_changes_between_members_as_percent_of_their_mean_size": 30.8}, "ωB97M-V against r²SCAN+rVV10": {"on_each_member's_sign": {"agree": 0, "disagree": 1, "too_close_to_tell": 2}, "on_each_pair's_order": {"agree": 3, "disagree": 0}, "mean_difference": 0.273, "mean_absolute_difference_as_percent_of_the_mean_size": 186.4, "mean_absolute_difference_in_changes_between_members_as_percent_of_their_mean_size": 15.4}, "CCSD(T) on a cluster against r²SCAN+rVV10": {"on_each_member's_sign": {"agree": 0, "disagree": 2, "too_close_to_tell": 1}, "on_each_pair's_order": {"agree": 3, "disagree": 0}, "mean_difference": 0.437, "mean_absolute_difference_as_percent_of_the_mean_size": 297.7, "mean_absolute_difference_in_changes_between_members_as_percent_of_their_mean_size": 23.1}, "RPBE against r²SCAN+rVV10": {"on_each_member's_sign": {"agree": 0, "disagree": 2, "too_close_to_tell": 1}, "on_each_pair's_order": {"agree": 2, "disagree": 1}, "mean_difference": 0.777, "mean_absolute_difference_as_percent_of_the_mean_size": 529.5, "mean_absolute_difference_in_changes_between_members_as_percent_of_their_mean_size": 111.5}}}, {"quantity": "the adsorption energy, in eV", "methods_and_checks": ["Plane-wave PAW DFT on slabs in the DFT code, with no zero-point terms. A learned potential proposed the structures, r²SCAN+rVV10 converged them, and any other method is a single point on those. Where 17 saddles from the same search were set against experiments, mostly for small molecules on silicon and metals, r²SCAN+rVV10's energy from the gas was off by 0.38 eV on average (70% of their mean size), and too low in 16. Against seven measured activation energies of eliminations from silanes, halodisilanes and germanes in the gas, r²SCAN+rVV10 with zero-point terms was off by 0.18 eV on average (8%), and missed our mark on the changes between like reactions (0.28 eV off, or about 100% of their mean size). On those molecules ωB97M-V (7%) and CCSD(T) (5%) met our marks. The highest step of one atom's removal didn't predict the measured activation energies of eight whole etches of Si and SiO₂, and missed our mark. Three of those, all by halogens or their atoms, had a stage for which no path to a stable product was found, and the other five were off by 0.8 eV on average (about 80%). RPBE has no dispersion term, so can put a state that dispersion binds, as it does a large adsorbed molecule, far too high. The methods' agreement is therefore also counted without it. A value “on a cluster” is a hybrid's on the slab, corrected to the named method on a cluster that is cut from it, and so isn't independent of that hybrid's."], "members": [{"member": "0, (*O)₃SiF, bond to *O (a back bond)", "note": "Its own record lists a doubt.", "r²SCAN+rVV10": -1.22, "CCSD(T) on a cluster": -1.05, "HSE06-D3(BJ)": -1.15, "rev-vdW-DF2": -1.17, "RPBE": -0.77, "ωB97M-V": -1.07}, {"member": "1, (*O)₂SiF₂, bond to *O (a back bond)", "note": "Its own record lists a doubt.", "r²SCAN+rVV10": -1.28, "CCSD(T) on a cluster": -1.08, "HSE06-D3(BJ)": -1.17, "rev-vdW-DF2": -1.19, "RPBE": -0.66, "ωB97M-V": -1.11}, {"member": "2, (*O)SiF₃, bond to *O (a back bond)", "note": "Its own record lists a doubt.", "r²SCAN+rVV10": -1.4, "CCSD(T) on a cluster": -1.18, "HSE06-D3(BJ)": -1.28, "rev-vdW-DF2": -1.3, "RPBE": -0.78, "ωB97M-V": -1.21}], "agreement": {"margin": 0.03, "all methods but CCSD(T) on a cluster and RPBE": {"on_each_member's_sign": {"agree": 3, "disagree": 0}, "on_each_pair's_order": {"agree": 2, "disagree": 0, "too_close_to_tell": 1}}, "all methods": {"on_each_member's_sign": {"agree": 3, "disagree": 0}, "on_each_pair's_order": {"agree": 1, "disagree": 1, "too_close_to_tell": 1}}, "HSE06-D3(BJ) against r²SCAN+rVV10": {"on_each_member's_sign": {"agree": 3, "disagree": 0}, "on_each_pair's_order": {"agree": 2, "disagree": 0, "too_close_to_tell": 1}, "mean_difference": 0.1, "mean_absolute_difference_as_percent_of_the_mean_size": 7.7, "mean_absolute_difference_in_changes_between_members_as_percent_of_their_mean_size": 27.8}, "rev-vdW-DF2 against r²SCAN+rVV10": {"on_each_member's_sign": {"agree": 3, "disagree": 0}, "on_each_pair's_order": {"agree": 2, "disagree": 0, "too_close_to_tell": 1}, "mean_difference": 0.08, "mean_absolute_difference_as_percent_of_the_mean_size": 6.2, "mean_absolute_difference_in_changes_between_members_as_percent_of_their_mean_size": 27.8}, "ωB97M-V against r²SCAN+rVV10": {"on_each_member's_sign": {"agree": 3, "disagree": 0}, "on_each_pair's_order": {"agree": 3, "disagree": 0}, "mean_difference": 0.17, "mean_absolute_difference_as_percent_of_the_mean_size": 13.1, "mean_absolute_difference_in_changes_between_members_as_percent_of_their_mean_size": 22.2}, "CCSD(T) on a cluster against r²SCAN+rVV10": {"on_each_member's_sign": {"agree": 3, "disagree": 0}, "on_each_pair's_order": {"agree": 2, "disagree": 0, "too_close_to_tell": 1}, "mean_difference": 0.197, "mean_absolute_difference_as_percent_of_the_mean_size": 15.1, "mean_absolute_difference_in_changes_between_members_as_percent_of_their_mean_size": 27.8}, "RPBE against r²SCAN+rVV10": {"on_each_member's_sign": {"agree": 3, "disagree": 0}, "on_each_pair's_order": {"agree": 1, "disagree": 1, "too_close_to_tell": 1}, "mean_difference": 0.563, "mean_absolute_difference_as_percent_of_the_mean_size": 43.3, "mean_absolute_difference_in_changes_between_members_as_percent_of_their_mean_size": 94.4}}}, {"quantity": "the reaction energy, in eV", "methods_and_checks": ["Plane-wave PAW DFT on slabs in the DFT code, with no zero-point terms. A learned potential proposed the structures, r²SCAN+rVV10 converged them, and any other method is a single point on those. Where 17 saddles from the same search were set against experiments, mostly for small molecules on silicon and metals, r²SCAN+rVV10's energy from the gas was off by 0.38 eV on average (70% of their mean size), and too low in 16. Against seven measured activation energies of eliminations from silanes, halodisilanes and germanes in the gas, r²SCAN+rVV10 with zero-point terms was off by 0.18 eV on average (8%), and missed our mark on the changes between like reactions (0.28 eV off, or about 100% of their mean size). On those molecules ωB97M-V (7%) and CCSD(T) (5%) met our marks. The highest step of one atom's removal didn't predict the measured activation energies of eight whole etches of Si and SiO₂, and missed our mark. Three of those, all by halogens or their atoms, had a stage for which no path to a stable product was found, and the other five were off by 0.8 eV on average (about 80%). RPBE has no dispersion term, so can put a state that dispersion binds, as it does a large adsorbed molecule, far too high. The methods' agreement is therefore also counted without it. A value “on a cluster” is a hybrid's on the slab, corrected to the named method on a cluster that is cut from it, and so isn't independent of that hybrid's."], "members": [{"member": "0, (*O)₃SiF, bond to *O (a back bond)", "note": "Its own record lists a doubt. It's to the lowest product found, which is at another bond or site than the path. The path's own is -1.14 eV in r²SCAN+rVV10.", "r²SCAN+rVV10": -1.65, "CCSD(T) on a cluster": -1.58, "HSE06-D3(BJ)": -1.54, "rev-vdW-DF2": -1.52, "RPBE": -1.3, "ωB97M-V": -1.61}, {"member": "1, (*O)₂SiF₂, bond to *O (a back bond)", "note": "Its own record lists a doubt. It's to the lowest product found, which is at another bond or site than the path. The path's own is -0.60 eV in r²SCAN+rVV10.", "r²SCAN+rVV10": -0.66, "CCSD(T) on a cluster": -0.54, "HSE06-D3(BJ)": -0.56, "rev-vdW-DF2": -0.58, "RPBE": -0.44, "ωB97M-V": -0.58}, {"member": "2, (*O)SiF₃, bond to *O (a back bond)", "note": "Its own record lists a doubt. It's to the lowest product found. The path's own is -0.04 eV in r²SCAN+rVV10. r²SCAN+rVV10 chose that product, and in RPBE the record's other one is lower.", "r²SCAN+rVV10": -0.13, "CCSD(T) on a cluster": -0.1, "HSE06-D3(BJ)": -0.02, "rev-vdW-DF2": -0.11, "RPBE": -0.26, "ωB97M-V": -0.11}], "agreement": {"margin": 0.03, "all methods but CCSD(T) on a cluster and RPBE": {"on_each_member's_sign": {"agree": 2, "disagree": 0, "too_close_to_tell": 1}, "on_each_pair's_order": {"agree": 3, "disagree": 0}}, "all methods": {"on_each_member's_sign": {"agree": 2, "disagree": 0, "too_close_to_tell": 1}, "on_each_pair's_order": {"agree": 3, "disagree": 0}}, "HSE06-D3(BJ) against r²SCAN+rVV10": {"on_each_member's_sign": {"agree": 2, "disagree": 0, "too_close_to_tell": 1}, "on_each_pair's_order": {"agree": 3, "disagree": 0}, "mean_difference": 0.107, "mean_absolute_difference_as_percent_of_the_mean_size": 13.1, "mean_absolute_difference_in_changes_between_members_as_percent_of_their_mean_size": 0.7}, "rev-vdW-DF2 against r²SCAN+rVV10": {"on_each_member's_sign": {"agree": 3, "disagree": 0}, "on_each_pair's_order": {"agree": 3, "disagree": 0}, "mean_difference": 0.0767, "mean_absolute_difference_as_percent_of_the_mean_size": 9.4, "mean_absolute_difference_in_changes_between_members_as_percent_of_their_mean_size": 7.2}, "ωB97M-V against r²SCAN+rVV10": {"on_each_member's_sign": {"agree": 3, "disagree": 0}, "on_each_pair's_order": {"agree": 3, "disagree": 0}, "mean_difference": 0.0467, "mean_absolute_difference_as_percent_of_the_mean_size": 5.7, "mean_absolute_difference_in_changes_between_members_as_percent_of_their_mean_size": 3.9}, "CCSD(T) on a cluster against r²SCAN+rVV10": {"on_each_member's_sign": {"agree": 3, "disagree": 0}, "on_each_pair's_order": {"agree": 3, "disagree": 0}, "mean_difference": 0.0733, "mean_absolute_difference_as_percent_of_the_mean_size": 9.0, "mean_absolute_difference_in_changes_between_members_as_percent_of_their_mean_size": 5.9}, "RPBE against r²SCAN+rVV10": {"on_each_member's_sign": {"agree": 3, "disagree": 0}, "on_each_pair's_order": {"agree": 3, "disagree": 0}, "mean_difference": 0.147, "mean_absolute_difference_as_percent_of_the_mean_size": 28.7, "mean_absolute_difference_in_changes_between_members_as_percent_of_their_mean_size": 31.6}}}]}